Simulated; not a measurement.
{"material": "TiB on SiGe(001)", "family": "metallic compounds on silicon and germanium", "design": {"semiconductor": "SiGe", "face": "(001)", "contact": "TiB"}, "name": "TiB on SiGe(001)", "semiconductor": "SiGe", "semiconductor_face": "(001)", "contact": "TiB", "contact_structure": "relaxed from COD 9008946", "contact_space_group": "Pnma", "spin": "none, so any magnetic order is left out", "terminating_element": null, "segregated_element": null, "method": "Periodic cells of alternating semiconductor and contact, each with two interfaces and its own orientation of the contact, which takes the strain. The learned potential PET-MAD chose each cell's endings and arrangement. Our DFT code then relaxed all but the semiconductor's middle in r²SCAN (PAW, 480 eV). A barrier joins r²SCAN's Fermi level to the bulk's HSE06 band edges through the electrostatic potential in that middle, with spin–orbit coupling in the valence edge. It and the interface energy are means of the cell's two interfaces. The interface energy is against the bulk semiconductor and the strained contact, whose strain energy is the learned potential's, at the chemical potentials given, which are in the middle of any range that is left free, and against the pure element for any added atoms. That with no reservoir has each cell at the potentials that favour it least, of those that the two crystals allow. A relaxation has settled once its forces are under 0.12 eV/Å and the next step promises under 0.03 eV, or once they are under 0.35 eV/Å and two steps have gained under 0.03 eV.", "check_against_measurements": {"summary": "This method failed its comparison with measurements on such contacts. Against published barriers of 12 compound contacts on Si and Ge, half of them sputtered nitrides and most with one reading, it was 0.30 eV off (root mean square). The difference between two contacts was 0.36 eV off, which is worse than the 0.26 eV of predicting none, and had the right sign in only 7 of 18 pairs that differ by 0.2 eV or more. Three of the nitrides, including the worst miss, had an amorphous layer at the interface, which the calculation lacks, but it fails without them too. SiGe and interface energies are unchecked. So these values are this method's, and aren't known to be a real contact's.", "properties": {}}, "notes": ["every interface is clean and at 0 K; the search lets the outer 3 to 4 Å of each crystal mix, which for a reactive metal can take up most or all of the contact, as that may be only 11 Å thick", "the search is short and can miss the lowest arrangement, and the barriers have no image lowering or band bending", "the k-mesh is shifted to leave out the zone's centre, so states at a band's very edge aren't sampled; a negative barrier means that the Fermi level lies in the band, and its size is rough", "VASP supplied the band edges' small steps from the k-mesh to the true extrema, and the spin–orbit shift", "SiGe is an ordered crystal, which stands for the alloy with equal parts"], "caution": "Some of these results are doubtful; see the notes after them.", "electron_barrier_eV": 0.59, "hole_barrier_eV": 0.44, "hse06_band_gap_eV": 1.03, "interface_energy_J_per_m2": 1.25, "interface_energy_with_no_reservoir_J_per_m2": 1.75, "values_are": "means over the cells", "cells_without_a_result": 0, "barrier_standard_error_eV": 0.1, "barrier_standard_error_is": "from the difference between a cell's two interfaces", "chemical_potentials_against_the_elements_eV": {"Si": 0.01, "Ge": 0.01, "Ti": -0.9, "B": -0.9}, "cells": [{"contact_face": "(101)", "contact_strains_percent": [2.9, -3.5], "area_angstrom2": 92.2, "formula": "B48Ge51Si55Ti56", "electron_barrier_eV": 0.62, "hole_barrier_eV": 0.41, "interface_energy_J_per_m2": 1.08, "rough_electron_barriers_at_the_semiconductors_upper_and_lower_faces_from_the_field_in_its_middle_eV": [0.46, 0.78], "k_mesh": [4, 2, 1], "largest_force_eV_per_angstrom": 0.038, "relaxation_settled": true, "thickest_mixed_layer_angstrom": 2.1, "contact_atoms": 104, "contact_atoms_over_3.6_angstrom_from_the_semiconductors": 54, "structure_from_the_learned_potential": {"lattice_angstrom": [[7.841, 0.0, 0.0], [0.0, 11.762, 0.0], [-1.169, 5.397, 36.101]], "species": ["Ti", "Ti", "Ti", "Ti", "B", "B", "B", "B", "B", "B", "B", "B", "B", "B", "B", "B", "B", "B", "B", "B", "Ti", "Ti", "Ti", "Ti", "Ti", "Ti", "Ti", "Ti", "Si", "Ti", "Ti", "Ti", "Si", "Si", "Ge", "Ti", "Si", "Si", "Si", "Ge", "Si", "Ge", "Ge", "Ge", "Ge", "Si", "Si", "Si", "Si", "Si", "Si", "Ge", "Ge", "Ge", "Ge", "Ge", "Ge", "Si", "Si", "Si", "Si", "Si", "Si", "Ge", "Ge", "Ge", "Ge", "Ge", "Ge", "Si", "Si", "Si", "Si", "Si", "Si", "Ge", "Ge", "Ge", "Ge", "Ge", "Ge", "Si", "Si", "Si", "Si", "Si", "Si", "Ge", "Ge", "Ge", "Ge", "Ge", "Ge", "Si", "Si", "Si", "Si", "Si", "Si", "Ge", "Ge", "Ge", "Ge", "Ge", "Ge", "Si", "Si", "Si", "Si", "Si", "Si", "Ge", "Ge", "Ge", "Ge", "Ge", "Ge", "Si", "Si", "Si", "Si", "Si", "Si", "Ge", "Ge", "Ge", "Ge", "Ge", "Ge", "Ti", "Si", "Si", "Si", "Si", "Si", "Ge", "Ge", "Si", "Ti", "Ti", "Ti", "Ge", "Ti", "Ti", "Ti", "Ti", "Ti", "Ti", "Ti", "Ti", "B", "B", "B", "B", "B", "B", "B", "B", "B", "B", "B", "B", "B", "B", "B", "B", "Ti", "Ti", "Ti", "Ti", "Ti", "Ti", "Ti", "Ti", "Ti", "Ti", "Ti", "Ti", "Ti", "Ti", "Ti", "Ti", "B", "B", "B", "B", "B", "B", "B", "B", "B", "B", "B", "B", "B", "B", "B", "B", "Ti", "Ti", "Ti", "Ti", "Ti", "Ti", "Ti", "Ti", "Ti", "Ti", "Ti", "Ti"], "cartesian_positions_angstrom": [[6.923, 7.015, -15.543], [6.919, 9.963, -15.518], [6.913, 4.077, -15.492], [6.918, 1.135, -15.473], [0.913, 2.605, -15.276], [0.889, 8.504, -15.266], [0.897, 5.556, -15.268], [0.902, 11.407, -15.261], [4.531, 7.021, -15.119], [4.541, 9.96, -15.016], [4.525, 4.083, -14.978], [4.563, 1.136, -14.963], [5.394, 8.507, -14.612], [5.371, 5.523, -14.555], [5.394, 11.412, -14.475], [5.365, 2.636, -14.444], [1.161, 1.11, -14.411], [1.131, 7.037, -14.388], [1.146, 4.087, -14.36], [1.15, 9.949, -14.305], [3.003, 8.47, -14.078], [3.02, 11.391, -14.035], [2.979, 5.613, -14.049], [2.977, 2.581, -14.027], [7.68, 2.59, -13.175], [7.54, 8.491, -13.161], [7.594, 11.388, -13.152], [7.592, 5.582, -13.15], [5.368, 7.04, -13.136], [5.35, 1.172, -12.729], [5.049, 9.851, -12.719], [4.956, 4.124, -12.611], [1.855, 4.122, -12.315], [1.581, 7.179, -12.292], [1.714, 0.963, -12.232], [1.898, 9.855, -11.795], [3.724, 7.761, -11.533], [3.732, 11.663, -11.404], [7.421, 3.995, -11.154], [7.227, 10.067, -10.966], [7.658, 1.722, -10.576], [4.003, 2.25, -10.55], [4.058, 5.612, -10.426], [0.028, 6.146, -10.309], [3.903, 9.706, -9.992], [1.889, 1.94, -9.24], [1.674, 9.742, -9.118], [5.867, 1.955, -9.021], [2.06, 5.83, -9.037], [6.006, 9.839, -8.932], [5.901, 5.98, -8.924], [1.931, 11.753, -7.752], [1.93, 3.848, -7.69], [1.968, 7.819, -7.662], [5.926, 3.937, -7.632], [5.864, 0.048, -7.58], [5.916, 7.885, -7.531], [3.865, -0.007, -6.266], [3.916, 3.906, -6.28], [3.907, 7.867, -6.233], [0.02, 0.016, -6.254], [0.019, 3.914, -6.237], [0.049, 7.831, -6.212], [3.921, 1.96, -4.852], [3.921, 5.881, -4.852], [3.921, 9.802, -4.852], [0.0, 1.96, -4.852], [0.0, 5.881, -4.852], [0.0, 9.802, -4.852], [5.881, 9.802, -3.465], [5.881, 1.96, -3.465], [5.881, 5.881, -3.465], [1.96, 9.802, -3.465], [1.96, 1.96, -3.465], [1.96, 5.881, -3.465], [5.881, 0.0, -2.079], [5.881, 3.921, -2.079], [5.881, 7.841, -2.079], [1.96, 0.0, -2.079], [1.96, 3.921, -2.079], [1.96, 7.841, -2.079], [0.0, 7.841, -0.693], [0.0, 0.0, -0.693], [0.0, 3.921, -0.693], [3.921, 7.841, -0.693], [3.921, 0.0, -0.693], [3.921, 3.921, -0.693], [0.0, 9.802, 0.693], [0.0, 1.96, 0.693], [0.0, 5.881, 0.693], [3.921, 9.802, 0.693], [3.921, 1.96, 0.693], [3.921, 5.881, 0.693], [1.96, 5.881, 2.079], [1.96, 9.802, 2.079], [1.96, 1.96, 2.079], [5.881, 5.881, 2.079], [5.881, 9.802, 2.079], [5.881, 1.96, 2.079], [1.96, 7.841, 3.465], [1.96, 0.0, 3.465], [1.96, 3.921, 3.465], [5.881, 7.841, 3.465], [5.881, 0.0, 3.465], [5.881, 3.921, 3.465], [3.921, 3.921, 4.852], [3.921, 7.841, 4.852], [3.921, 0.0, 4.852], [7.841, 3.921, 4.852], [7.841, 7.841, 4.852], [7.841, 0.0, 4.852], [3.94, 5.899, 6.268], [3.951, 9.794, 6.24], [3.98, 1.936, 6.25], [7.803, 5.895, 6.22], [7.81, 9.804, 6.187], [7.802, 1.95, 6.315], [1.923, 9.76, 7.51], [1.921, 5.934, 7.572], [2.012, 1.896, 7.611], [5.924, 9.805, 7.65], [5.905, 5.943, 7.698], [5.839, 1.9, 7.84], [1.969, 3.934, 8.851], [1.972, 11.645, 8.952], [1.871, 7.88, 8.986], [5.883, 4.0, 9.106], [5.996, 7.917, 9.142], [5.997, 11.602, 9.242], [3.952, 2.075, 10.111], [3.848, 8.34, 10.216], [3.786, 4.739, 10.323], [3.831, 10.959, 10.311], [0.105, 3.529, 10.402], [0.197, 8.214, 10.773], [0.444, 11.197, 10.879], [1.309, 5.305, 11.461], [1.516, 1.953, 11.485], [5.918, 4.891, 11.886], [5.785, 8.01, 11.928], [5.834, 11.121, 11.955], [5.708, 2.077, 12.165], [3.402, 6.542, 12.326], [3.367, 9.521, 12.432], [3.392, 0.612, 12.501], [3.388, 3.532, 12.499], [0.19, 9.508, 13.127], [0.141, 3.532, 13.186], [0.151, 6.632, 13.235], [0.145, 0.654, 13.267], [1.986, 5.067, 13.589], [1.978, 2.11, 13.617], [2.019, 8.025, 13.608], [2.009, 10.941, 13.67], [5.625, 6.512, 13.63], [5.617, 9.506, 13.655], [5.604, 3.592, 13.804], [5.603, 0.648, 13.856], [6.444, 8.027, 14.176], [6.468, 5.058, 14.187], [6.46, 10.945, 14.222], [6.476, 2.124, 14.373], [2.237, 6.547, 14.461], [2.208, 3.6, 14.504], [2.234, 9.472, 14.511], [2.217, 0.643, 14.539], [4.085, 8.003, 14.69], [4.072, 5.074, 14.699], [4.078, 10.934, 14.752], [4.063, 2.126, 14.771], [0.795, 10.931, 15.632], [0.793, 2.124, 15.634], [0.8, 5.077, 15.608], [0.802, 8.012, 15.612], [6.196, 0.644, 16.065], [6.193, 3.615, 16.046], [6.181, 6.542, 15.996], [6.178, 9.465, 16.016], [2.948, 0.651, 16.951], [2.949, 3.605, 16.934], [2.956, 6.538, 16.931], [2.954, 9.466, 16.95], [4.777, 10.939, 17.196], [4.78, 2.129, 17.193], [4.777, 5.073, 17.186], [4.782, 8.006, 17.192], [0.562, 0.653, 17.415], [0.561, 3.602, 17.408], [0.568, 6.539, 17.406], [0.565, 9.47, 17.415], [1.402, 10.942, 17.916], [1.401, 2.129, 17.914], [1.402, 5.069, 17.903], [1.403, 8.002, 17.908], [5.032, 0.653, 18.141], [5.033, 3.604, 18.136], [5.036, 6.539, 18.127], [5.04, 9.468, 18.141], [6.859, 10.939, 18.394], [6.859, 2.13, 18.396], [6.86, 5.07, 18.387], [6.862, 8.0, 18.39], [3.622, 10.929, 19.286], [3.623, 2.136, 19.267], [3.636, 5.076, 19.304], [3.633, 8.001, 19.318], [1.172, 0.658, 19.691], [1.165, 3.598, 19.701], [1.179, 6.527, 19.698], [1.166, 9.474, 19.702]]}, "structure_relaxed_in_r2scan": {"lattice_angstrom": [[7.841, 0.0, 0.0], [0.0, 11.762, 0.0], [-1.144, 5.419, 36.089]], "species": ["Ti", "Ti", "Ti", "Ti", "B", "B", "B", "B", "B", "B", "B", "B", "B", "B", "B", "B", "B", "B", "B", "B", "Ti", "Ti", "Ti", "Ti", "Ti", "Ti", "Ti", "Ti", "Si", "Ti", "Ti", "Ti", "Si", "Si", "Ge", "Ti", "Si", "Si", "Si", "Ge", "Si", "Ge", "Ge", "Ge", "Ge", "Si", "Si", "Si", "Si", "Si", "Si", "Ge", "Ge", "Ge", "Ge", "Ge", "Ge", "Si", "Si", "Si", "Si", "Si", "Si", "Ge", "Ge", "Ge", "Ge", "Ge", "Ge", "Si", "Si", "Si", "Si", "Si", "Si", "Ge", "Ge", "Ge", "Ge", "Ge", "Ge", "Si", "Si", "Si", "Si", "Si", "Si", "Ge", "Ge", "Ge", "Ge", "Ge", "Ge", "Si", "Si", "Si", "Si", "Si", "Si", "Ge", "Ge", "Ge", "Ge", "Ge", "Ge", "Si", "Si", "Si", "Si", "Si", "Si", "Ge", "Ge", "Ge", "Ge", "Ge", "Ge", "Si", "Si", "Si", "Si", "Si", "Si", "Ge", "Ge", "Ge", "Ge", "Ge", "Ge", "Ti", "Si", "Si", "Si", "Si", "Si", "Ge", "Ge", "Si", "Ti", "Ti", "Ti", "Ge", "Ti", "Ti", "Ti", "Ti", "Ti", "Ti", "Ti", "Ti", "B", "B", "B", "B", "B", "B", "B", "B", "B", "B", "B", "B", "B", "B", "B", "B", "Ti", "Ti", "Ti", "Ti", "Ti", "Ti", "Ti", "Ti", "Ti", "Ti", "Ti", "Ti", "Ti", "Ti", "Ti", "Ti", "B", "B", "B", "B", "B", "B", "B", "B", "B", "B", "B", "B", "B", "B", "B", "B", "Ti", "Ti", "Ti", "Ti", "Ti", "Ti", "Ti", "Ti", "Ti", "Ti", "Ti", "Ti"], "cartesian_positions_angstrom": [[6.894, 6.998, -15.535], [6.886, 9.936, -15.515], [6.884, 4.052, -15.501], [6.884, 1.105, -15.484], [0.877, 2.58, -15.288], [0.868, 8.476, -15.277], [0.873, 5.527, -15.273], [0.873, 11.381, -15.268], [4.488, 6.994, -15.122], [4.509, 9.937, -15.017], [4.493, 4.057, -15.004], [4.537, 1.11, -14.989], [5.352, 8.486, -14.623], [5.339, 5.495, -14.591], [5.355, 11.393, -14.489], [5.328, 2.612, -14.48], [1.122, 1.083, -14.43], [1.102, 7.011, -14.403], [1.11, 4.058, -14.389], [1.129, 9.928, -14.306], [2.962, 8.444, -14.105], [2.982, 11.372, -14.086], [2.945, 5.571, -14.062], [2.952, 2.569, -14.073], [7.649, 2.548, -13.179], [7.541, 8.483, -13.189], [7.575, 11.382, -13.155], [7.586, 5.55, -13.148], [5.375, 6.997, -13.162], [5.27, 1.182, -12.77], [5.014, 9.828, -12.703], [4.954, 4.081, -12.646], [1.773, 4.08, -12.378], [1.567, 7.11, -12.321], [1.72, 0.974, -12.296], [1.874, 9.828, -11.814], [3.689, 7.726, -11.59], [3.686, 11.647, -11.429], [7.2, 3.952, -11.184], [7.243, 9.967, -10.995], [7.701, 1.753, -10.568], [4.057, 2.244, -10.536], [4.047, 5.593, -10.424], [0.032, 6.032, -10.316], [3.879, 9.665, -10.03], [1.924, 1.956, -9.216], [1.668, 9.748, -9.107], [5.901, 1.962, -9.004], [2.055, 5.809, -9.022], [5.987, 9.829, -8.967], [5.894, 5.961, -8.939], [1.935, 11.753, -7.743], [1.939, 3.844, -7.659], [1.949, 7.813, -7.668], [5.92, 3.937, -7.609], [5.868, 0.035, -7.592], [5.9, 7.876, -7.556], [3.872, -0.01, -6.264], [3.919, 3.908, -6.257], [3.897, 7.867, -6.239], [0.02, 0.014, -6.256], [0.014, 3.915, -6.227], [0.03, 7.831, -6.219], [3.921, 1.96, -4.852], [3.921, 5.881, -4.852], [3.921, 9.802, -4.852], [0.0, 1.96, -4.852], [0.0, 5.881, -4.852], [0.0, 9.802, -4.852], [5.881, 9.802, -3.465], [5.881, 1.96, -3.465], [5.881, 5.881, -3.465], [1.96, 9.802, -3.465], [1.96, 1.96, -3.465], [1.96, 5.881, -3.465], [5.881, 0.0, -2.079], [5.881, 3.921, -2.079], [5.881, 7.841, -2.079], [1.96, 0.0, -2.079], [1.96, 3.921, -2.079], [1.96, 7.841, -2.079], [0.0, 7.841, -0.693], [0.0, 0.0, -0.693], [0.0, 3.921, -0.693], [3.921, 7.841, -0.693], [3.921, 0.0, -0.693], [3.921, 3.921, -0.693], [0.0, 9.802, 0.693], [0.0, 1.96, 0.693], [0.0, 5.881, 0.693], [3.921, 9.802, 0.693], [3.921, 1.96, 0.693], [3.921, 5.881, 0.693], [1.96, 5.881, 2.079], [1.96, 9.802, 2.079], [1.96, 1.96, 2.079], [5.881, 5.881, 2.079], [5.881, 9.802, 2.079], [5.881, 1.96, 2.079], [1.96, 7.841, 3.465], [1.96, 0.0, 3.465], [1.96, 3.921, 3.465], [5.881, 7.841, 3.465], [5.881, 0.0, 3.465], [5.881, 3.921, 3.465], [3.921, 3.921, 4.852], [3.921, 7.841, 4.852], [3.921, 0.0, 4.852], [7.841, 3.921, 4.852], [7.841, 7.841, 4.852], [7.841, 0.0, 4.852], [3.93, 5.9, 6.26], [3.945, 9.794, 6.246], [3.985, 1.938, 6.248], [7.797, 5.893, 6.213], [7.817, 9.806, 6.191], [7.815, 1.953, 6.319], [1.924, 9.766, 7.538], [1.91, 5.924, 7.568], [2.028, 1.91, 7.621], [5.924, 9.813, 7.642], [5.896, 5.942, 7.68], [5.857, 1.889, 7.824], [1.96, 3.951, 8.894], [1.978, 11.657, 9.003], [1.853, 7.86, 9.009], [5.867, 4.006, 9.11], [6.017, 7.916, 9.126], [6.051, 11.604, 9.248], [3.956, 2.065, 10.086], [3.872, 8.347, 10.184], [3.771, 4.757, 10.335], [3.875, 10.926, 10.288], [0.089, 3.551, 10.457], [0.21, 8.177, 10.799], [0.5, 11.095, 10.943], [1.347, 5.314, 11.474], [1.472, 1.939, 11.52], [5.882, 4.911, 11.888], [5.764, 8.011, 11.936], [5.813, 11.091, 11.963], [5.695, 2.088, 12.172], [3.4, 6.54, 12.327], [3.362, 9.516, 12.41], [3.381, 0.607, 12.481], [3.37, 3.513, 12.494], [0.192, 9.49, 13.163], [0.165, 3.55, 13.189], [0.154, 6.619, 13.244], [0.157, 0.632, 13.298], [1.999, 5.058, 13.597], [1.991, 2.102, 13.622], [2.023, 8.016, 13.588], [2.015, 10.937, 13.649], [5.629, 6.51, 13.636], [5.614, 9.497, 13.668], [5.616, 3.593, 13.808], [5.617, 0.637, 13.856], [6.436, 8.015, 14.174], [6.469, 5.062, 14.179], [6.457, 10.929, 14.226], [6.506, 2.121, 14.359], [2.245, 6.537, 14.46], [2.212, 3.589, 14.507], [2.236, 9.465, 14.5], [2.224, 0.641, 14.542], [4.078, 7.998, 14.672], [4.075, 5.071, 14.688], [4.084, 10.936, 14.735], [4.058, 2.113, 14.755], [0.803, 10.932, 15.622], [0.808, 2.119, 15.64], [0.808, 5.068, 15.606], [0.814, 8.004, 15.602], [6.196, 0.643, 16.041], [6.188, 3.608, 16.022], [6.18, 6.542, 15.996], [6.185, 9.452, 16.011], [2.947, 0.65, 16.941], [2.95, 3.596, 16.925], [2.952, 6.531, 16.919], [2.953, 9.464, 16.931], [4.78, 10.937, 17.18], [4.776, 2.125, 17.182], [4.778, 5.064, 17.171], [4.781, 8.0, 17.175], [0.563, 0.647, 17.407], [0.562, 3.597, 17.394], [0.569, 6.532, 17.392], [0.567, 9.467, 17.403], [1.404, 10.936, 17.898], [1.399, 2.124, 17.898], [1.403, 5.062, 17.888], [1.407, 7.999, 17.888], [5.038, 0.651, 18.118], [5.033, 3.596, 18.119], [5.035, 6.53, 18.111], [5.037, 9.468, 18.123], [6.854, 10.935, 18.378], [6.861, 2.126, 18.381], [6.86, 5.065, 18.372], [6.86, 7.998, 18.364], [3.619, 10.93, 19.262], [3.621, 2.133, 19.255], [3.636, 5.075, 19.28], [3.631, 7.996, 19.282], [1.158, 0.656, 19.667], [1.155, 3.59, 19.673], [1.17, 6.522, 19.668], [1.156, 9.472, 19.678]]}}, {"contact_face": "(001)", "contact_strains_percent": [1.7, 1.6], "area_angstrom2": 76.9, "formula": "B54Ge38Si40Ti58", "electron_barrier_eV": 0.57, "hole_barrier_eV": 0.47, "interface_energy_J_per_m2": 1.41, "rough_electron_barriers_at_the_semiconductors_upper_and_lower_faces_from_the_field_in_its_middle_eV": [0.44, 0.69], "k_mesh": [4, 4, 1], "largest_force_eV_per_angstrom": 0.085, "relaxation_settled": true, "thickest_mixed_layer_angstrom": 0.9, "contact_atoms": 112, "contact_atoms_over_3.6_angstrom_from_the_semiconductors": 71, "structure_from_the_learned_potential": {"lattice_angstrom": [[3.921, 7.841, 0.0], [-7.841, 3.921, 0.0], [1.698, 2.076, 37.295]], "species": ["Ti", "Ti", "Ti", "Ti", "B", "B", "B", "B", "B", "B", "B", "B", "Ti", "Ti", "Ti", "Ti", "B", "Ti", "B", "Ti", "B", "Ti", "Ti", "Si", "Si", "Ge", "Ti", "Ge", "Si", "Ge", "Si", "Si", "Si", "Ge", "Ge", "Ge", "Ge", "Ge", "Si", "Si", "Si", "Si", "Si", "Ge", "Ge", "Ge", "Ge", "Ge", "Si", "Si", "Si", "Si", "Si", "Ge", "Ge", "Ge", "Ge", "Ge", "Si", "Si", "Si", "Si", "Si", "Ge", "Ge", "Ge", "Ge", "Ge", "Si", "Si", "Si", "Si", "Si", "Ge", "Ge", "Ge", "Ge", "Ge", "Si", "Si", "Si", "Si", "Si", "Ge", "Ge", "Ge", "Ge", "Ge", "Si", "Si", "Si", "Si", "Si", "Ge", "Ge", "Ge", "Ge", "Ge", "Ti", "Si", "Si", "Si", "Si", "Ti", "Ti", "B", "Ti", "B", "Ti", "B", "Ti", "Ti", "Ti", "B", "B", "B", "Ti", "B", "B", "B", "B", "B", "Ti", "Ti", "Ti", "Ti", "Ti", "Ti", "Ti", "Ti", "B", "B", "B", "B", "B", "B", "B", "B", "Ti", "Ti", "Ti", "Ti", "Ti", "Ti", "Ti", "Ti", "B", "B", "B", "B", "B", "B", "B", "B", "Ti", "Ti", "Ti", "Ti", "Ti", "Ti", "Ti", "Ti", "B", "B", "B", "B", "B", "B", "B", "B", "Ti", "Ti", "Ti", "Ti", "Ti", "Ti", "Ti", "Ti", "B", "B", "B", "B", "B", "B", "B", "B", "Ti", "Ti", "Ti", "Ti"], "cartesian_positions_angstrom": [[-3.492, 3.508, -13.51], [-0.539, 4.467, -13.483], [-2.506, 10.358, -13.468], [2.371, 5.441, -13.462], [-1.442, 2.239, -13.425], [-0.473, 9.123, -13.387], [-3.401, 8.147, -13.368], [1.497, 3.229, -13.355], [-2.814, 1.444, -12.624], [-4.766, 7.319, -12.548], [0.136, 2.398, -12.505], [-1.814, 8.293, -12.443], [-2.669, 6.055, -12.431], [0.221, 7.057, -12.364], [-5.58, 5.129, -12.368], [3.054, 8.003, -12.347], [-3.702, 4.296, -11.314], [-1.796, 3.108, -11.309], [2.102, 6.188, -11.239], [-3.746, 9.007, -11.18], [-0.854, 5.267, -11.205], [-0.601, 9.957, -11.17], [1.201, 4.065, -11.154], [-6.697, 3.434, -10.97], [0.143, 1.683, -10.446], [-4.226, 6.555, -10.397], [-1.719, 7.482, -10.087], [0.436, 6.365, -9.89], [-2.329, 5.05, -9.805], [-2.244, 1.742, -9.162], [2.625, 5.749, -9.118], [-2.261, 9.8, -9.065], [-5.942, 5.907, -8.918], [-2.013, 3.768, -7.73], [2.04, 7.698, -7.67], [1.975, 3.959, -7.579], [-5.889, 3.872, -7.622], [-1.972, 7.75, -7.583], [0.028, 7.821, -6.269], [-3.913, 3.909, -6.269], [-3.895, 7.829, -6.209], [0.015, 0.014, -6.225], [-0.048, 3.95, -6.291], [-3.921, 1.96, -4.852], [-3.921, 5.881, -4.852], [-3.921, 9.802, -4.852], [0.0, 1.96, -4.852], [0.0, 5.881, -4.852], [1.96, 5.881, -3.465], [-1.96, 1.96, -3.465], [-1.96, 5.881, -3.465], [-1.96, 9.802, -3.465], [-5.881, 5.881, -3.465], [1.96, 7.841, -2.079], [-1.96, 3.921, -2.079], [-1.96, 7.841, -2.079], [-5.881, 3.921, -2.079], [1.96, 3.921, -2.079], [-3.921, 7.841, -0.693], [0.0, 0.0, -0.693], [0.0, 3.921, -0.693], [0.0, 7.841, -0.693], [-3.921, 3.921, -0.693], [-3.921, 9.802, 0.693], [0.0, 1.96, 0.693], [0.0, 5.881, 0.693], [-3.921, 1.96, 0.693], [-3.921, 5.881, 0.693], [-1.96, 5.881, 2.079], [-1.96, 9.802, 2.079], [-5.881, 5.881, 2.079], [1.96, 5.881, 2.079], [-1.96, 1.96, 2.079], [-1.96, 7.841, 3.465], [-5.881, 3.921, 3.465], [1.96, 3.921, 3.465], [1.96, 7.841, 3.465], [-1.96, 3.921, 3.465], [0.0, 3.921, 4.852], [0.0, 7.841, 4.852], [-3.921, 3.921, 4.852], [-3.921, 7.841, 4.852], [0.0, 0.0, 4.852], [-0.037, 5.879, 6.269], [-3.943, 1.94, 6.305], [-3.877, 5.858, 6.233], [-3.866, 9.812, 6.185], [-0.066, 1.986, 6.257], [2.024, 5.741, 7.533], [-5.894, 5.904, 7.537], [-1.98, 5.854, 7.716], [-2.007, 9.798, 7.71], [-2.002, 1.871, 7.741], [2.199, 7.62, 8.912], [-5.266, 7.774, 8.883], [-5.916, 4.012, 8.969], [-2.496, 7.894, 9.062], [-2.228, 3.262, 9.722], [-1.721, 5.665, 10.224], [-4.288, 4.666, 10.57], [-3.82, 11.272, 10.583], [0.712, 6.717, 10.619], [1.413, 4.34, 10.971], [-6.787, 5.792, 11.1], [-1.96, 1.19, 11.259], [-0.719, 3.478, 11.249], [-3.964, 7.209, 11.253], [-3.836, 2.524, 11.323], [-1.12, 8.312, 11.351], [-3.169, 9.42, 11.379], [-5.797, 3.196, 12.359], [2.788, 6.111, 12.451], [-2.806, 4.214, 12.507], [-0.115, 0.479, 12.553], [-2.115, 6.513, 12.567], [-4.978, 5.436, 12.556], [-0.176, 5.296, 12.606], [0.813, 7.462, 12.615], [-6.572, 5.234, 13.372], [2.224, 8.22, 13.442], [-3.676, 6.298, 13.438], [-0.772, 7.345, 13.503], [-5.748, 7.488, 13.52], [-0.759, 2.566, 13.537], [0.213, 9.524, 13.561], [-2.822, 8.549, 13.557], [-1.803, 5.564, 14.744], [-4.701, 4.555, 14.697], [1.142, 6.531, 14.739], [-3.736, 11.404, 14.694], [0.248, 4.314, 14.827], [-2.656, 3.346, 14.825], [-4.669, 9.226, 14.811], [-1.697, 10.221, 14.815], [-3.066, 9.379, 15.727], [1.834, 4.462, 15.727], [-4.032, 2.513, 15.734], [-1.089, 3.479, 15.739], [-1.025, 8.16, 15.836], [-3.968, 7.167, 15.826], [-1.986, 1.273, 15.828], [0.953, 2.245, 15.815], [-0.04, 5.207, 16.992], [-2.976, 4.231, 16.988], [2.9, 6.188, 16.984], [-5.918, 3.252, 16.983], [-2.082, 6.44, 17.094], [-5.018, 5.453, 17.087], [0.859, 7.414, 17.09], [-0.116, 0.549, 17.087], [-0.728, 7.274, 18.003], [-3.669, 6.293, 17.999], [2.216, 8.25, 17.999], [-6.607, 5.309, 17.994], [-2.772, 8.503, 18.104], [-5.711, 7.515, 18.105], [0.173, 9.481, 18.105], [-0.805, 2.613, 18.106], [-1.79, 5.561, 19.259], [-4.732, 4.581, 19.26], [1.153, 6.538, 19.258], [-3.748, 11.439, 19.26], [0.255, 4.328, 19.36], [-2.686, 3.351, 19.36], [-4.647, 9.231, 19.364], [-1.707, 10.214, 19.364], [-3.061, 9.376, 20.274], [1.84, 4.471, 20.274], [-4.042, 2.516, 20.272], [-1.102, 3.494, 20.271], [-1.017, 8.154, 20.376], [-3.963, 7.17, 20.381], [-2.001, 1.286, 20.376], [0.943, 2.265, 20.38], [-0.032, 5.204, 21.525], [-2.987, 4.231, 21.527], [2.905, 6.18, 21.537], [-5.918, 3.248, 21.542], [-2.078, 6.437, 21.618], [-5.022, 5.454, 21.645], [0.865, 7.411, 21.625], [-0.117, 0.543, 21.637], [-0.716, 7.275, 22.534], [-3.665, 6.297, 22.551], [2.212, 8.243, 22.544], [-6.612, 5.308, 22.561], [-2.758, 8.484, 22.65], [-5.702, 7.492, 22.662], [0.177, 9.477, 22.658], [-0.812, 2.594, 22.624]]}, "structure_relaxed_in_r2scan": {"lattice_angstrom": [[3.921, 7.841, 0.0], [-7.841, 3.921, 0.0], [1.692, 2.051, 37.225]], "species": ["Ti", "Ti", "Ti", "Ti", "B", "B", "B", "B", "B", "B", "B", "B", "Ti", "Ti", "Ti", "Ti", "B", "Ti", "B", "Ti", "B", "Ti", "Ti", "Si", "Si", "Ge", "Ti", "Ge", "Si", "Ge", "Si", "Si", "Si", "Ge", "Ge", "Ge", "Ge", "Ge", "Si", "Si", "Si", "Si", "Si", "Ge", "Ge", "Ge", "Ge", "Ge", "Si", "Si", "Si", "Si", "Si", "Ge", "Ge", "Ge", "Ge", "Ge", "Si", "Si", "Si", "Si", "Si", "Ge", "Ge", "Ge", "Ge", "Ge", "Si", "Si", "Si", "Si", "Si", "Ge", "Ge", "Ge", "Ge", "Ge", "Si", "Si", "Si", "Si", "Si", "Ge", "Ge", "Ge", "Ge", "Ge", "Si", "Si", "Si", "Si", "Si", "Ge", "Ge", "Ge", "Ge", "Ge", "Ti", "Si", "Si", "Si", "Si", "Ti", "Ti", "B", "Ti", "B", "Ti", "B", "Ti", "Ti", "Ti", "B", "B", "B", "Ti", "B", "B", "B", "B", "B", "Ti", "Ti", "Ti", "Ti", "Ti", "Ti", "Ti", "Ti", "B", "B", "B", "B", "B", "B", "B", "B", "Ti", "Ti", "Ti", "Ti", "Ti", "Ti", "Ti", "Ti", "B", "B", "B", "B", "B", "B", "B", "B", "Ti", "Ti", "Ti", "Ti", "Ti", "Ti", "Ti", "Ti", "B", "B", "B", "B", "B", "B", "B", "B", "Ti", "Ti", "Ti", "Ti", "Ti", "Ti", "Ti", "Ti", "B", "B", "B", "B", "B", "B", "B", "B", "Ti", "Ti", "Ti", "Ti"], "cartesian_positions_angstrom": [[-3.487, 3.515, -13.467], [-0.528, 4.486, -13.441], [-2.49, 10.376, -13.443], [2.378, 5.468, -13.434], [-1.436, 2.283, -13.398], [-0.473, 9.146, -13.365], [-3.389, 8.165, -13.346], [1.492, 3.263, -13.321], [-2.809, 1.476, -12.586], [-4.77, 7.352, -12.534], [0.139, 2.439, -12.476], [-1.799, 8.323, -12.426], [-2.66, 6.064, -12.38], [0.248, 7.09, -12.338], [-5.573, 5.143, -12.336], [3.036, 8.042, -12.309], [-3.706, 4.307, -11.312], [-1.802, 3.126, -11.246], [2.111, 6.23, -11.266], [-3.742, 9.022, -11.175], [-0.841, 5.293, -11.166], [-0.599, 9.97, -11.146], [1.23, 4.105, -11.112], [-6.693, 3.443, -10.98], [0.139, 1.699, -10.45], [-4.244, 6.614, -10.394], [-1.71, 7.524, -10.066], [0.456, 6.413, -9.872], [-2.291, 5.097, -9.746], [-2.343, 1.643, -9.184], [2.632, 5.712, -9.1], [-2.355, 9.771, -9.055], [-5.952, 5.885, -8.908], [-2.011, 3.681, -7.765], [2.04, 7.654, -7.664], [1.958, 3.937, -7.574], [-5.896, 3.83, -7.619], [-1.949, 7.697, -7.575], [0.035, 7.814, -6.247], [-3.906, 3.9, -6.281], [-3.896, 7.823, -6.212], [0.017, 0.018, -6.218], [-0.058, 3.947, -6.29], [-3.921, 1.96, -4.852], [-3.921, 5.881, -4.852], [-3.921, 9.802, -4.852], [0.0, 1.96, -4.852], [0.0, 5.881, -4.852], [1.96, 5.881, -3.465], [-1.96, 1.96, -3.465], [-1.96, 5.881, -3.465], [-1.96, 9.802, -3.465], [-5.881, 5.881, -3.465], [1.96, 7.841, -2.079], [-1.96, 3.921, -2.079], [-1.96, 7.841, -2.079], [-5.881, 3.921, -2.079], [1.96, 3.921, -2.079], [-3.921, 7.841, -0.693], [0.0, 0.0, -0.693], [0.0, 3.921, -0.693], [0.0, 7.841, -0.693], [-3.921, 3.921, -0.693], [-3.921, 9.802, 0.693], [0.0, 1.96, 0.693], [0.0, 5.881, 0.693], [-3.921, 1.96, 0.693], [-3.921, 5.881, 0.693], [-1.96, 5.881, 2.079], [-1.96, 9.802, 2.079], [-5.881, 5.881, 2.079], [1.96, 5.881, 2.079], [-1.96, 1.96, 2.079], [-1.96, 7.841, 3.465], [-5.881, 3.921, 3.465], [1.96, 3.921, 3.465], [1.96, 7.841, 3.465], [-1.96, 3.921, 3.465], [0.0, 3.921, 4.852], [0.0, 7.841, 4.852], [-3.921, 3.921, 4.852], [-3.921, 7.841, 4.852], [0.0, 0.0, 4.852], [-0.034, 5.883, 6.271], [-3.961, 1.936, 6.299], [-3.887, 5.848, 6.235], [-3.879, 9.818, 6.195], [-0.058, 1.988, 6.256], [2.023, 5.748, 7.557], [-5.908, 5.874, 7.563], [-1.987, 5.842, 7.711], [-2.014, 9.768, 7.719], [-2.011, 1.854, 7.718], [2.208, 7.645, 8.935], [-5.26, 7.751, 8.877], [-5.928, 3.978, 9.011], [-2.561, 7.857, 9.052], [-2.248, 3.262, 9.687], [-1.713, 5.649, 10.247], [-4.301, 4.715, 10.575], [-3.82, 11.283, 10.611], [0.727, 6.73, 10.626], [1.438, 4.394, 10.962], [-6.781, 5.837, 11.102], [-1.952, 1.179, 11.25], [-0.736, 3.512, 11.216], [-3.951, 7.219, 11.272], [-3.844, 2.521, 11.341], [-1.12, 8.314, 11.316], [-3.141, 9.436, 11.39], [-5.785, 3.222, 12.34], [2.783, 6.123, 12.438], [-2.824, 4.236, 12.497], [-0.111, 0.504, 12.551], [-2.112, 6.528, 12.583], [-4.979, 5.453, 12.572], [-0.187, 5.285, 12.602], [0.814, 7.466, 12.615], [-6.578, 5.258, 13.371], [2.222, 8.233, 13.438], [-3.673, 6.316, 13.45], [-0.764, 7.356, 13.493], [-5.731, 7.509, 13.508], [-0.77, 2.576, 13.508], [0.196, 9.516, 13.55], [-2.799, 8.55, 13.55], [-1.803, 5.563, 14.736], [-4.7, 4.556, 14.696], [1.144, 6.524, 14.72], [-3.73, 11.403, 14.68], [0.252, 4.311, 14.806], [-2.664, 3.346, 14.808], [-4.661, 9.231, 14.798], [-1.696, 10.22, 14.81], [-3.063, 9.382, 15.713], [1.838, 4.462, 15.706], [-4.032, 2.514, 15.716], [-1.091, 3.479, 15.717], [-1.022, 8.165, 15.827], [-3.968, 7.175, 15.816], [-1.981, 1.28, 15.805], [0.945, 2.25, 15.793], [-0.036, 5.203, 16.974], [-2.977, 4.224, 16.975], [2.904, 6.186, 16.967], [-5.914, 3.245, 16.968], [-2.081, 6.44, 17.073], [-5.02, 5.452, 17.066], [0.86, 7.413, 17.068], [-0.115, 0.548, 17.064], [-0.725, 7.271, 17.984], [-3.667, 6.292, 17.98], [2.218, 8.248, 17.977], [-6.606, 5.311, 17.969], [-2.767, 8.497, 18.088], [-5.706, 7.512, 18.081], [0.175, 9.475, 18.086], [-0.804, 2.607, 18.081], [-1.791, 5.554, 19.234], [-4.726, 4.573, 19.236], [1.159, 6.532, 19.238], [-3.745, 11.431, 19.238], [0.256, 4.328, 19.34], [-2.686, 3.351, 19.338], [-4.644, 9.231, 19.348], [-1.705, 10.213, 19.348], [-3.059, 9.372, 20.256], [1.842, 4.47, 20.252], [-4.041, 2.515, 20.252], [-1.098, 3.493, 20.247], [-1.013, 8.149, 20.35], [-3.96, 7.165, 20.352], [-1.996, 1.285, 20.348], [0.941, 2.263, 20.352], [-0.028, 5.21, 21.499], [-2.983, 4.233, 21.5], [2.9, 6.178, 21.512], [-5.919, 3.248, 21.516], [-2.076, 6.434, 21.591], [-5.025, 5.451, 21.614], [0.863, 7.41, 21.605], [-0.118, 0.544, 21.606], [-0.716, 7.273, 22.508], [-3.666, 6.292, 22.517], [2.214, 8.244, 22.513], [-6.611, 5.308, 22.522], [-2.756, 8.476, 22.616], [-5.704, 7.488, 22.634], [0.179, 9.473, 22.625], [-0.807, 2.601, 22.592]]}}], "notes_on_the_results": {"notes": ["in 1 of its 2 cells the two crystals have mixed, so the interface isn't abrupt: the barrier there is that of the mixed layer found, and not of the contact's own crystal and face, and the interface energy includes the heat of that reaction, as far as this thin cell and short search let it go", "the search could add or remove atoms at the chemical potentials given, as if from a reservoir, and the interface energy includes what that gained; had the two crystals been their only source, with pure elements left over, the same cells would give 1.75 J/m², or less if those elements reacted in turn"]}, "run_times": ["structure search with the learned potential PET-MAD, 6 runs (190 to 261 atoms): 674 to 1,253 s each on 16 vCPUs (AMD EPYC, Intel Xeon).", "r²SCAN relaxation in our DFT code, 2 runs (190 to 210 atoms): 169 to 368 s each on 16 vCPUs (AMD EPYC).", "r²SCAN single point in our DFT code (210 atoms): 769 s on 16 vCPUs (AMD EPYC).", "r²SCAN single point in our DFT code (190 atoms): 237 s on 16 vCPUs (AMD EPYC)."]}